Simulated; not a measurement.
{"formula": "Ca3Ac2Sb3O14", "space_group": "C2/m", "property": "electric field gradients and quadrupole couplings", "method": {"name": "r²SCAN", "program": "dft", "known_error": "In our tests on 74 crystals, none a known magnet or with a U, 83 quadrupole couplings lay typically 10% from the measured ones, but small ones can be far off, and in four salts with nearly degenerate d orbitals Fe's Mössbauer splittings were mostly 1.6 to 3 times too large."}, "notes": ["The gradients are for atoms at rest. Vzz is the tensor's principal value of largest size. A coupling is the size of eQVzz/h, for the isotope's tabulated quadrupole moment Q (Stone, IAEA, INDC(NDS)-0833, 2021). A site's number counts its element's sites in the structure's order.", "Spin–orbit coupling is left out, which can move the gradients at and beside Sb. In our tests it moved some heavy elements' by next to nothing, and Bi's in Bi₂Se₃ by over half.", "We haven't compared a gradient at Ac with measurement, so the known error doesn't cover it.", "The gradients are those of the magnetic state, whose order, uneven filling of the orbitals or slight distortion can give a site a gradient or an asymmetry that the structure's symmetry forbids. Where it makes a site's atoms differ, the largest is given. An NQR line leaves out the hyperfine field of that order, which would split it.", "The remaining notes are on the crystal's structure and ground state.", "Without a U, r²SCAN can turn an insulating oxide or halide with moments into a metal.", "r²SCAN can give a metal moments that are too large, or that the real one lacks, and can choose the wrong order."], "caution": "Some of these results are doubtful; see the notes after them.", "structure": {"cell": {"a": 13.115, "b": 7.647, "c": 7.579, "beta": 125.37}, "sites": [["Ca", "2a", 0, 0, 0], ["Ca", "2b", 0, 0.5, 0], ["Ca", "2c", 0, 0, 0.5], ["Ac", "4f", 0.25, 0.25, 0.5], ["Sb", "2d", 0, 0.5, 0.5], ["Sb", "4e", 0.25, 0.25, 0], ["O", "4i", 0.1164, 0, 0.3718], ["O", "4i", 0.195, 0, 0.9033], ["O", "4i", 0.4125, 0, 0.6388], ["O", "8j", 0.1163, 0.3025, 0.6833], ["O", "8j", 0.1333, 0.2607, 0.0794]], "relaxed_in": "r²SCAN", "starting_structure": "a guess, made by putting other elements into another crystal's structure, and relaxing or resizing it with learned potentials"}, "values": {"sites": {"Ca1": {"Vzz_1e21_V_per_m2": 3.97, "asymmetry": 0.99, "isotope": "43Ca", "quadrupole_coupling_size_MHz": 3.92, "highest_NQR_line_MHz": 0.752}, "Ca2": {"Vzz_1e21_V_per_m2": 3.36, "asymmetry": 0.19, "isotope": "43Ca", "quadrupole_coupling_size_MHz": 3.32, "highest_NQR_line_MHz": 0.708}, "Ca3": {"Vzz_1e21_V_per_m2": -6.73, "asymmetry": 0.16, "isotope": "43Ca", "quadrupole_coupling_size_MHz": 6.64, "highest_NQR_line_MHz": 1.42}, "Ac": {"Vzz_1e21_V_per_m2": 20.2, "asymmetry": 0.98}, "Sb1": {"Vzz_1e21_V_per_m2": -12.4, "asymmetry": 0.14, "Vzz_axis": "towards a neighbouring O", "isotope": "121Sb", "quadrupole_coupling_size_MHz": 163, "highest_NQR_line_MHz": 48.8}, "Sb2": {"Vzz_1e21_V_per_m2": -17.4, "asymmetry": 0.05, "Vzz_axis": "towards a neighbouring O", "isotope": "121Sb", "quadrupole_coupling_size_MHz": 229, "highest_NQR_line_MHz": 68.7}, "O1": {"Vzz_1e21_V_per_m2": 5.98, "asymmetry": 0.2, "isotope": "17O", "quadrupole_coupling_size_MHz": 3.7, "highest_NQR_line_MHz": 1.1}, "O2": {"Vzz_1e21_V_per_m2": 8.83, "asymmetry": 0.22, "isotope": "17O", "quadrupole_coupling_size_MHz": 5.47, "highest_NQR_line_MHz": 1.62}, "O3": {"Vzz_1e21_V_per_m2": 9.16, "asymmetry": 0.03, "isotope": "17O", "quadrupole_coupling_size_MHz": 5.67, "highest_NQR_line_MHz": 1.7}, "O4": {"Vzz_1e21_V_per_m2": 9.68, "asymmetry": 0.69, "isotope": "17O", "quadrupole_coupling_size_MHz": 5.99, "highest_NQR_line_MHz": 1.67}, "O5": {"Vzz_1e21_V_per_m2": 8.57, "asymmetry": 0.41, "isotope": "17O", "quadrupole_coupling_size_MHz": 5.31, "highest_NQR_line_MHz": 1.54}}}, "ground_state": {"method": "r²SCAN", "program": "dft", "energy_above_hull_meV_per_atom": 44, "magnetic_order": "ferromagnetic", "kind_of_order_is_decided_in_this_method": false}, "notes_on_the_results": {"notes": ["By Löwdin's projections, Sb1's p orbital along the axis of Vzz holds 0.59 electrons, and the two across it 0.58 each on average; Sb2's p orbital along the axis of Vzz holds 0.59 electrons, and the two across it 0.58 each on average. These counts move charge from anions to cations, so they compare only between sites with like neighbours, and to about 0.03 electron. In our tests an imbalance of under 0.2 electron followed the gradient poorly.", "At Ca1, Ca2, Ca3, Ac, O1, O2, O3, O4 and O5, a coarser mesh of k-points may change the gradient by up to a quarter, or by 0.04 × 10²¹ V/m² where it is small.", "Where the asymmetry is near 1, Vzz's sign and axis say little.", "The remaining notes are on the crystal's structure and ground state.", "The magnetic order is undecided, since the lowest states are too close to rank with confidence.", "The ground state's Fermi level lies about 0.3 eV below a gap of about 2.8 eV, with 1 hole between them for every 22 atoms. A functional without exact exchange, or a high symmetry, can spread out a carrier that the real crystal traps."]}, "run_times": {"this_property": ["r²SCAN single point with electric field gradients, 2 runs (22 atoms, spin-polarised): 1.9 min (300 k-points) and 3.8 min (576 k-points) on 16 vCPUs (Intel Xeon).", "r²SCAN single point (22 atoms, 384 k-points, spin-polarised): 2.2 min on 16 vCPUs (Intel Xeon).", "Together these used 2.1 vCPU-hours."]}}